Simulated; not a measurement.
{"formula": "ZnAl2TeSe3", "space_group": "P1", "property": "Seebeck coefficient against doping and temperature", "of": {"carriers": "electrons"}, "method": {"name": "Boltzmann equation at a constant relaxation time, on HSE06's bands with spin–orbit coupling, as our own script fitted them to its levels and r²SCAN's", "program": "The DFT code and BoltzTraP2 26.3.1", "known_error": "In our only tests with gaps over 1 eV in r²SCAN, on three oxides and TiCoSb, whose gaps reach 2.2 eV, it fell short of all 14 measured coefficients, typically by a third."}, "notes": ["BoltzTraP2 interpolated the bands from 684 k-points that symmetry leaves distinct, and misses further points near the edges by about 1 meV.", "Each mass is that of one parabolic band with as many electrons and the same conductivity or Seebeck coefficient.", "The values without an axis are for grains of all orientations side by side. In so low a symmetry the axes are the conductivity's principal ones, which are found anew at each doping and temperature.", "While one sign of carrier conducts, the coefficient depends on how the relaxation time changes with energy, and not on its length. The second set of values has scattering in proportion to the density of states, which in doped crystals missed measurements by more, nearly always falling short, and sometimes had the wrong sign.", "Doping only moves the Fermi level in the static crystal's bands, which is crude at 10²¹ per cm³. Phonon drag and polarons are left out, and whether the crystal can be so doped or so heated isn't calculated.", "The remaining notes are on the crystal's structure and ground state.", "The gap in r²SCAN+rVV10 is typically 20 to 30% too narrow, by our tests."], "caution": "Some of these results are doubtful; see the notes after them.", "values": {"net_doping_per_cm3": [1e+18, 1e+19, 1e+20, 1e+21], "seebeck_coefficient_microvolt_per_K": {"300 K": [-318, -142, -59, null], "600 K": [-429, -243, -120, null], "900 K": [-519, -328, -180, null]}, "seebeck_coefficient_with_scattering_by_density_of_states_microvolt_per_K": {"300 K": [-263, -94, -16, null], "600 K": [-351, -163, -33, null], "900 K": [-411, -219, -63, null]}, "seebeck_coefficient_by_axis_microvolt_per_K": {"best conducting": {"300 K": [-321, -145, -59, null], "600 K": [-432, -245, -116, null], "900 K": [-516, -324, -171, null]}, "second": {"300 K": [-315, -138, -54, null], "600 K": [-421, -234, -114, null], "900 K": [-511, -320, -183, null]}, "third": {"300 K": [-316, -141, -66, null], "600 K": [-435, -250, -135, null], "900 K": [-535, -345, -194, null]}}, "conductivity_over_relaxation_time_1e18_per_ohm_m_s": {"300 K": [0.11, 1.1, 9.1, null], "600 K": [0.1, 1.0, 8.8, null], "900 K": [0.093, 0.91, 8.3, null]}, "conductivity_over_relaxation_time_by_axis_1e18_per_ohm_m_s": {"best conducting": {"300 K": [0.17, 1.6, 14, null], "600 K": [0.15, 1.5, 14, null], "900 K": [0.14, 1.4, 12, null]}, "second": {"300 K": [0.099, 0.93, 6.9, null], "600 K": [0.086, 0.83, 6.7, null], "900 K": [0.075, 0.73, 6.4, null]}, "third": {"300 K": [0.072, 0.68, 6.1, null], "600 K": [0.066, 0.64, 6.1, null], "900 K": [0.063, 0.63, 6.1, null]}}, "fermi_level_above_the_conduction_band_bottom_eV": {"300 K": [-0.03, 0.05, 0.24, null], "600 K": [-0.12, 0.01, 0.22, null], "900 K": [-0.24, -0.06, 0.18, null]}, "conductivity_mass_in_electron_masses": {"300 K": [0.25, 0.26, 0.31, null], "600 K": [0.28, 0.28, 0.32, null], "900 K": [0.3, 0.31, 0.34, null]}, "seebeck_mass_in_electron_masses": {"300 K": [0.25, 0.26, 0.43, null], "600 K": [0.3, 0.32, 0.49, null], "900 K": [0.41, 0.42, 0.58, null]}, "highest_power_factor_over_relaxation_time_1e10_W_per_m_K2_s": {"300 K": 7.4, "600 K": 28, "900 K": 56}, "doping_at_that_power_factor_per_cm3": {"300 K": 7e+20, "600 K": 7e+20, "900 K": 8e+20}, "seebeck_coefficient_at_that_power_factor_microvolt_per_K": {"300 K": -40, "600 K": -75, "900 K": -103}, "with_a_coefficient_of_at_least_100_microvolt_per_K": {"highest_power_factor_over_relaxation_time_1e10_W_per_m_K2_s": {"300 K": 2.2, "600 K": 17}, "doping_at_that_power_factor_per_cm3": {"300 K": 2e+19, "600 K": 2e+20}, "seebeck_coefficient_at_that_power_factor_microvolt_per_K": {"300 K": -102, "600 K": -100}}, "gap_of_these_bands_eV": 2.71}, "structure": {"cell": {"a": 5.656, "b": 5.677, "c": 6.763, "alpha": 113.44, "beta": 113.76, "gamma": 91.06}, "sites": [["Zn", "1a", 0, 0, 0], ["Al", "1a", 0.2241, 0.7376, 0.4853], ["Al", "1a", 0.4845, 0.5175, 0.0025], ["Te", "1a", 0.618, 0.1393, 0.7199], ["Se", "1a", 0.1069, 0.6142, 0.7402], ["Se", "1a", 0.377, 0.3851, 0.2583], ["Se", "1a", 0.8605, 0.882, 0.2575]], "relaxed_in": "r²SCAN+rVV10", "starting_structure": "a calculated one from the Open Quantum Materials Database"}, "ground_state": {"method": "r²SCAN+rVV10", "program": "dft", "energy_above_hull_meV_per_atom": 14, "magnetic_order": "none"}, "notes_on_the_results": {"notes": ["The bands are r²SCAN's, corrected by a fit to HSE06's own levels at 50 k-points. Near the edges the fit misses a point that is left out of it by about 2 meV, on average.", "The bands have a gap of 2.71 eV, against a gap of 2.34 eV in r²SCAN with spin–orbit coupling.", "Within 0.3 eV of their bottom, the conduction bands have minima at Γ (one valley) and at the zone-boundary point k = (0.5, 0.5, −0.5) (one valley, 0.17 eV higher). Here k is in the reciprocal axes of the conventional cell. Valleys with a barrier of under 15 meV between them count as one.", "A null Seebeck coefficient at one doping is where the Fermi level would lie over 0.5 eV beyond the gap, which wasn't calculated.", "The highest power factor is sought among the dopings of 10¹⁷ to 10²¹ per cm³ that give the coefficient the carriers' own sign, and leave the Fermi level within 0.5 eV of the gap. At 300, 600 and 900 K it is still rising at one of those limits. At 300 and 600 K its coefficient is under 100 μV/K in size, so the carriers' own conduction of heat would leave a poor thermoelectric."]}, "run_times": {"this_property": ["r²SCAN single point (7 atoms, 4×4×4 k-mesh): 10 s on 4 vCPUs (AMD EPYC).", "r²SCAN single point (7 atoms, 294 k-points): 16 s on 16 vCPUs (AMD EPYC).", "r²SCAN single point with band energies (7 atoms, 4×4×4 k-mesh, bands at 203 k-points): 18 s on 16 vCPUs (AMD EPYC).", "r²SCAN single point with band energies (7 atoms, 4×4×4 k-mesh, bands at 15 k-points): 12 s on 4 vCPUs (AMD EPYC).", "r²SCAN+SOC single point with band energies, 7 runs (7 atoms, 4×4×4 k-mesh): from 13 s (bands at 19 k-points) to 71 s (bands at 148 k-points) on 16 vCPUs, summing to 4.8 min.", "Gaussian-process model of a hybrid's correction to the bands, 3 runs: 3 to 4 s each on 4 vCPUs (AMD EPYC), summing to 11 s.", "HSE06+SOC single point with band energies, 2 runs (7 atoms, 36 k-points, light settings): 2.1 min (bands at 18 k-points) and 2.2 min (bands at 13 k-points) on 16 vCPUs.", "BoltzTraP2, band interpolation and Boltzmann transport (7 atoms, 14 bands, 684 irreducible k-points): 18 s on 4 vCPUs (AMD EPYC).", "BoltzTraP2, band interpolation and search for valleys (7 atoms, 14 bands, 684 irreducible k-points): 12 s on 4 vCPUs (AMD EPYC).", "Together these used 2.7 vCPU-hours."]}}